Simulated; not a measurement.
{"property": "formation energy and charge levels of a defect in a 2D semiconductor or insulator", "host": "monolayer h-BN (honeycomb)", "formula": "BN", "defect": "O on a site of B beside P on a site of N", "symbol": "O_B–P_N", "series": ["Atoms on a site of B, beside P on a site of N, in monolayer h-BN, with what is put in changing", "Monolayers with O on the site of a cation beside P on the site of an anion, with the host changing"], "method": "Plane-wave PAW DFT in our DFT code, on a free-standing monolayer that repeats only in its plane, with no symmetry and no vibrations. r²SCAN+rVV10 made 80 rough relaxations in a cell of 50 sites at one k-point, from different sites, remade bonds, random moves and net spins, and from the lowest neutral shapes among 120 relaxations in a learned potential. The search had no starts from the learned potential PET-MAD. In 3,051 other cases its starts gave a neutral form over 0.1 eV (4% of a typical gap) below the other first starts' in 1.0%, and such a form of another defect in 2.4%. That test covered only neutral states. r²SCAN+rVV10 relaxed the lowest few at each charge in the main cell of 162 sites at Γ, and HSE06, which has no dispersion here, relaxed the lowest few of those, and each charge's shape at the next. r²SCAN+rVV10 also tried HSE06's lowest. rev-vdW-DF2 relaxed only r²SCAN+rVV10's lowest, or failing that HSE06's. Each of these three functionals has its own lattice, which is held. Forces were brought under 0.025 eV/Å. The charges from −2 to +2 were tried. The screened hybrid is a single point on HSE06's structure. It is r²SCAN with a share of exact exchange that follows the sheet's calculated screening, from 18% at short range to 100% at long range. Spin–orbit coupling is only in the values that name it, which are single points with any moment along the normal. Each listed charge's lowest state in the main cell was tested by our DFT code's search for lower electronic states. A charged cell is corrected to a lone defect by our own form of the dielectric-slab correction (after Komsa and others, Phys. Rev. X 4, 031044), with r²SCAN+rVV10's static polarisabilities and the far atoms' potentials.", "lab_check_and_known_error": "This kind missed its lab check for levels, sites and ionisation energies, and passed it for the type of doping. The levels were measured by tunnelling in Mo and W dichalcogenides on substrates, while these sheets are free, and are themselves uncertain by 0.1 to 0.35 eV. With spin–orbit shifts added, HSE06's one-electron levels missed 21 measured depths by 0.30 eV on average (14% of the gap, against a mark of 10%), mostly by being shallower, and ordered 87% of clearly different pairs rightly. Its charge transition levels missed 12 by 0.29 eV (15%), the screened hybrid's by 0.27 (14%), and both ordered only 55% rightly. HSE06 had the measured type of doping in 24 of 26 cases, and the site, shape or spin in 10 of 14, some of them measured on thicker crystals, and two hosts' ionisation energies missed by 3% on average. Before doubtful measurements were set aside those were 25 of 29, 10 of 15 and, for three hosts, 6%. No formation energy was checked against a measurement. In r²SCAN+rVV10, and mostly in Mo and W dichalcogenides, a cell about twice as large moved formation energies and levels by 0.02 eV on average (under 1% of the mean energy or gap), though a shallow carrier's can move by 0.2. In that functional VASP repeated 49 formation energies to 0.02 eV on average (0.7% of their mean size), and 99 levels to under 0.01 eV (0.3% of the gap). In 59 cases from across this kind, a search with three times the starts found an HSE06 state that was over 0.1 eV lower (4% of a typical gap) at 10 of 195 charges, by up to 0.85 eV, though at none in a Mo or W dichalcogenide.", "definitions": "A defect counts as named while its guests stay near their sites and no other atom leaves its own by most of a bond. Other defects of the same atoms, such as swaps, weren't searched in full. Charge transition levels are thermodynamic, between the lowest shapes and spins found at each charge, and include the weakly screened energy of charging a sheet in vacuum. Of the band gaps, only the screened hybrid's and G₀W₀'s have that energy too, so a level just beyond another method's edge (a negative depth) can be inside a free sheet's gap. The screened hybrid's depths can be a few tenths of an eV too large, as its gap is mostly wider than G₀W₀'s and lacks spin–orbit coupling. A substrate or a dielectric would narrow the gap, and make donors and acceptors shallower. A carrier spreads over the cell if its mean weight on the outer half of the atoms is over 60% of that on all. A charge that is only such a carrier isn't counted, and a method that doesn't hold a charge has no value for its levels. A defect that is positive at mid-gap acts as a donor, and one that is negative as an acceptor, while a neutral one may still be a deep trap. There two charges are given where a level lies within 0.1 eV, and a neutral defect's spread carrier counts as given up. The screening length is 2π times the in-plane polarisability. One-electron levels are Kohn–Sham eigenvalues above that method's valence band, aligned by the far atoms with no charge correction. They're among the ten bands on either side of the last filled one, less those that spread over the cell. Without spin or spin–orbit coupling each holds two electrons. HSE06's solid reservoirs have r²SCAN+rVV10's cells, which are scaled to its own minimum unless they hold layers, chains or molecules. In a limit that is rich in one of the host's elements, the monolayer sets the other's, and no further compound is considered. A method in which the monolayer is unstable against its elements has no such limits. Heights count from the bent sheet, and nearest atoms are in Å from the defect's middle, with z along the normal. Moments are Hirshfeld's. A small v is a vacancy.", "notes": ["In HSE06 at the charges 0 and -1 the O is bonded only to the P, so the pair's name fits poorly there.", "The bottom of this sheet's conduction band is a weakly bound state near the vacuum level, so depths from it are less sure.", "In HSE06 and r²SCAN+rVV10 neutral O_B–P_N is metastable, since the same atoms are lower as another defect, which is described at the end. No barrier between them was calculated, and no other neutral value is of that form.", "O_B–P_N(+1) bends or strains the whole cell, so its energy depends on the cell's size.", "At the charge +2, r²SCAN+rVV10 didn't hold a further hole at the defect.", "At the charge -2, r²SCAN+rVV10 didn't hold a further electron at the defect.", "In the screened hybrid the charge +1 is stable over less than 0.15 eV, which is within the method's error."], "host_values": {"lattice_constants_Å": {"HSE06": [2.495], "r²SCAN+rVV10": [2.499], "rev-vdW-DF2": [2.509]}, "bonds_in_HSE06_Å": {"B–N": [1.44]}, "band_gap_eV": {"HSE06": 5.67, "screened hybrid": 7.72, "r²SCAN+rVV10": 5.21, "rev-vdW-DF2": 4.36, "r²SCAN+rVV10 with spin–orbit coupling": 5.21, "G₀W₀ from r²SCAN, on HSE06's structure": 7.34}, "valence_band_from_the_vacuum_eV": {"HSE06": -6.57, "screened hybrid": -7.85, "r²SCAN+rVV10": -6.04, "rev-vdW-DF2": -5.97, "r²SCAN+rVV10 with spin–orbit coupling": -6.04}, "static_screening_length_in_r²SCAN+rVV10_Å": 8.6, "formation_energy_eV_per_formula_unit": {"HSE06": -2.67, "r²SCAN+rVV10": -2.69, "rev-vdW-DF2": -2.55}}, "formation_energy_when_neutral_eV": {"caution": "Some of these results are doubtful; see the notes after them.", "from O₂ gas, black P, α-B and N₂ gas": {"HSE06": 5.44, "r²SCAN+rVV10": 5.28, "rev-vdW-DF2": 5.19}, "on the two limits": "They are lower bounds, since a guest's own compounds with the host's elements may form first, which can raise them by several eV.", "B-rich, with O from O₂ gas and P from black P": {"HSE06": 2.77, "r²SCAN+rVV10": 2.59, "rev-vdW-DF2": 2.64}, "N-rich, with O from O₂ gas and P from black P": {"HSE06": 2.77, "r²SCAN+rVV10": 2.59, "rev-vdW-DF2": 2.64}, "notes_on_the_results": {"caution": ["At the charge 0 the same atoms were 3.0 eV lower as another defect, in HSE06, which isn't counted."]}}, "energy_to_part_it_into_its_two_neutral_defects_eV": {"HSE06": 6.61, "r²SCAN+rVV10": 6.63, "rev-vdW-DF2": 6.28}, "agreement_of_the_methods": "HSE06, r²SCAN+rVV10 and rev-vdW-DF2 agree on the sign of the formation energy from the elements, and span 0.25 eV, or 5% of the largest. HSE06, screened hybrid, r²SCAN+rVV10 and rev-vdW-DF2 agree on its charge at mid-gap. From the vacuum, the 4 functionals' (+1/0) levels span 0.30 eV, or 5% of HSE06's gap. From the vacuum, the 4 functionals' (0/-1) levels span 0.34 eV, or 6% of HSE06's gap.", "states": [{"charge": 1, "method": "HSE06", "net_spin_μB": 0, "structure": "One O lies 1.32 Å along the normal and 0.57 Å sideways from a site of B, with 1 N at 1.43 Å and 1 P at 1.61 Å. From it, that site's other neighbours are 1 N at 2.54 Å. One P lies 0.21 Å along the normal and 0.74 Å sideways from a site of N, with 1 O at 1.61 Å, 1 N at 1.71 Å and 2 B at 1.92 and 2.07 Å. The two sites are 1.44 Å apart. The sheet bends by 0.9 Å across the cell. The O and the P are 1.62 Å apart.", "Bader_charges_e": ["O -0.98", "P +1.24"], "charge_correction_eV": 0.87, "nearest_atoms": ["O -0.48 -0.54 -1.87", "P 0.29 0.19 -0.65", "N 1.35 -1.07 -0.17", "N -1.44 -1.32 -1.14", "B -1.27 1.49 -0.24", "B 1.59 1.60 -0.69", "N -1.12 2.92 -0.23", "B 1.29 -2.58 -0.29", "B -2.57 -0.58 -0.65", "N 1.41 3.00 -0.56", "B 2.69 -0.49 -0.15", "B -1.22 -2.70 -0.74", "N 2.77 0.92 -0.37", "N -2.49 0.84 -0.42", "B 0.13 3.69 -0.38", "N 0.07 -3.32 -0.53"]}, {"charge": 0, "method": "HSE06", "net_spin_μB": 1, "structure": "One O lies 1.94 Å along the normal and 0.63 Å sideways from a site of N, with 1 P at 1.50 Å. From it, that site's other neighbours are 2 B at 2.68 Å. One P lies 0.47 Å along the normal and 0.52 Å sideways from a site of B, with 1 O at 1.50 Å, 2 N at 1.76 Å and 2 B at 2.13 Å. The two sites are 1.44 Å apart. The sheet bends by 0.2 Å across the cell. The O and the P are 1.50 Å apart.", "largest_moments_μB": ["B 0.23", "B 0.22", "P 0.18", "O 0.15"], "Bader_charges_e": ["O -1.44", "P +2.40"], "nearest_atoms": ["O 0.01 0.12 -2.04", "P 0.00 -0.18 -0.57", "N 1.27 -1.32 -0.14", "N -1.28 -1.32 -0.16", "B 1.35 1.40 -0.11", "B -1.36 1.40 -0.13", "B 1.24 -2.77 -0.13", "B -1.24 -2.77 -0.14", "N -1.26 2.83 -0.12", "N 1.25 2.83 -0.10", "B 2.55 -0.69 -0.02", "B -2.56 -0.69 -0.06", "N 2.58 0.74 0.03", "N -2.59 0.74 -0.01", "B 0.00 3.56 -0.13", "N 0.00 -3.51 -0.15"], "next_states_found": [{"higher_by_eV": {"HSE06": 2.62}, "net_spin_μB": 1, "structure": "One O lies 1.20 Å along the normal and 0.44 Å sideways from a site of B, with 1 N at 1.41 Å and 1 P at 1.67 Å. From it, that site's other neighbours are 1 N at 2.46 Å. One P lies 0.07 Å along the normal and 0.65 Å sideways from a site of N, with 1 O at 1.67 Å, 1 N at 1.84 Å and 2 B at 1.86 and 1.95 Å. The two sites are 1.44 Å apart. The sheet bends by 1.0 Å across the cell. The O and the P are 1.67 Å apart."}]}, {"charge": -1, "method": "HSE06", "net_spin_μB": 0, "structure": "One O lies 2.05 Å along the normal and 0.69 Å sideways from a site of B, with 1 P at 1.51 Å. From it, that site's other neighbours are 2 N at 2.73 Å. One P lies 0.54 Å along the normal and 0.71 Å sideways from a site of B, with 1 O at 1.51 Å, 2 N at 1.92 Å and 2 B at 1.96 Å. A site of N is empty, and around it B–B is 2.75 Å, against 2.50 Å in the perfect sheet. The two sites are 1.44 Å apart. The sheet bends by 0.4 Å across the cell. The O and the P are 1.51 Å apart.", "Bader_charges_e": ["O -1.50", "P +2.10"], "charge_correction_eV": 0.97, "nearest_atoms": ["O 0.00 -0.02 -2.26", "P 0.00 0.00 -0.75", "N 1.29 -1.33 -0.25", "N -1.29 -1.33 -0.24", "B -1.37 1.33 -0.29", "B 1.38 1.33 -0.30", "B 1.24 -2.76 -0.23", "B -1.24 -2.76 -0.22", "N -1.27 2.80 -0.26", "N 1.27 2.80 -0.26", "B 2.55 -0.71 -0.11", "B -2.55 -0.71 -0.10", "N 2.63 0.73 -0.07", "N -2.62 0.73 -0.06", "B 0.00 3.50 -0.27", "N 0.00 -3.51 -0.25"]}], "the_same_neutral_atoms_as_another_defect": {"lower_by_eV": {"HSE06": 3.05, "r²SCAN+rVV10": 2.95}, "method": "HSE06", "net_spin_μB": 1, "structure": "One O lies 0.33 Å along the normal and 0.12 Å sideways from a site of N, with 2 B at 1.38 Å. One P lies 1.24 Å along the normal and 0.14 Å sideways from a site of B, with 2 N at 1.72 Å. The two sites are 1.44 Å apart. The sheet bends by 0.6 Å across the cell. The O and the P are 2.58 Å apart."}, "run_times": ["r²SCAN+rVV10 single point in our DFT code (50 atoms): 9 s on 4 vCPUs (AMD EPYC).", "r²SCAN+rVV10 rough relaxations of the search, up to eight in turn, in our DFT code, 17 runs (50 atoms): 39 to 5,133 s each on 4 vCPUs (AMD EPYC 9755).", "relaxations with a learned potential, and not DFT (50 atoms): 4 s on one shared H100.", "r²SCAN+rVV10 single point in our DFT code, 5 runs (162 atoms): 28 to 107 s each on 16 vCPUs (AMD EPYC, AMD EPYC 9755, Intel Xeon 6975P-C).", "r²SCAN+rVV10 relaxation in our DFT code, 6 runs (162 atoms): 140 to 1,356 s each on 16 vCPUs (AMD EPYC 9755, Intel Xeon 6975P-C).", "HSE06 single point in our DFT code (162 atoms): 16 s on one H200.", "HSE06 relaxation in our DFT code, 8 runs (162 atoms): 14 to 98 s each on one H100.", "r²SCAN+rVV10 search for a lower electronic state in our DFT code, 4 runs (162 atoms): 178 to 410 s each on 16 vCPUs (AMD EPYC 9755, Intel Xeon 6975P-C).", "HSE06 search for a lower electronic state in our DFT code, 4 runs (162 atoms): 30 to 39 s each on one H100.", "screened hybrid single point in our DFT code (162 atoms): 33 s on one H200.", "screened hybrid single point with a search for a lower electronic state in our DFT code, 3 runs (162 atoms): 40 to 80 s each on one H100.", "rev-vdW-DF2 single point in our DFT code (162 atoms): 27 s on 16 vCPUs (AMD EPYC).", "rev-vdW-DF2 relaxation with a search for a lower electronic state in our DFT code, 3 runs (162 atoms): 187 to 375 s each on 16 vCPUs (AMD EPYC 9755).", "r²SCAN+rVV10 spin–orbit single point in our DFT code (162 atoms): 14 s on one H200.", "r²SCAN+rVV10 spin–orbit single point with a search for a lower electronic state in our DFT code, 3 runs (162 atoms): 12 to 23 s each on one H100."]}